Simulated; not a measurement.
{"material": "perovskite SrHfO₃ with 1 Nb for Hf and 1 N for O in 8 formula units, in the lowest arrangement found, stress-free", "wanted": "its permittivity, soft modes and gap, as a capacitor's dielectric", "series": ["perovskite SrMO₃ with 1 Nb for M and 1 N for O in 8 formula units, in the lowest arrangement found, stress-free: M changes", "perovskite SrHfO₃ with 1 M for Hf and 1 N for O in 8 formula units, in the lowest arrangement found, stress-free: M changes", "perovskite AHfO₃ with 1 Nb for Hf and 1 N for O in 8 formula units, in the lowest arrangement found, stress-free: A changes"], "method": "Plane-wave PAW DFT in VASP 6.6.1 (a patched build, r10), at 0 K and without spin, in a neutral periodic cell, Sr₈Hf₇NbO₂₃N. It has a cutoff of 600 eV, mostly the GW potentials, a correction for Pulay stress, and 8 k-points, moved a quarter of a step off Γ. The learned potential PET-MAD relaxed all 3 distinct arrangements of the added and missing atoms. It then searched for distortions from 40 shaken starts, and PBEsol relaxed its lowest 3 minima and went on from the lowest. Each functional relaxed the atoms and the lattice itself, and went on downhill wherever a vibration at Γ was unstable, alone or with a strain, whose stiffness was taken from the learned potential. So only distortions with this cell's period were tried. Force constants are by central differences: along all 117 directions in PBEsol, and along the soft and polar ones (20 in r²SCAN+rVV10 and 23 in the LDA) in the others, with PBEsol's between the rest. Optical permittivities and Born charges are by perturbation theory, which VASP doesn't have for meta-GGAs. So each permittivity that is labelled r²SCAN+rVV10 has that functional's structure and forces, but PBEsol's optical part and Born charges on that structure. For fields of 1 MV/cm, the atoms are relaxed at fixed strain under the field's forces on their zero-field Born charges, with the symmetry that the field leaves. Gaps are on a finer mesh through Γ. A hybrid's is for the r²SCAN+rVV10 structure, as PBEsol's gap there plus the hybrid's change from it on a coarse mesh. The dielectric-dependent hybrid is PBE0 with its share of exact exchange set to 1 over PBEsol's mean optical permittivity there.", "definitions": "Permittivities are relative and at fixed strain, for one domain with classical ions at 0 K, and have no part from moving walls, hopping defects or carriers. a, b and c are the conventional axes of the ideal perovskite structure, as this cell deforms them. Where it shears them, values along a, b and c are along the three perpendicular directions that lie nearest to them. A mean is a third of the trace. A numerical range is for every force constant being 0.1 eV/Å² stiffer or softer, and a permittivity is given as over a value where a direction that carries a dipole is too flat to resolve. The permittivity between two fields is the change in electric displacement over the change in field, each applied to the relaxed cell. An axis's soft mode is the lowest transverse vibration that gives at least a tenth of the ions' permittivity along it, or else the one that gives most. Where several give about a tenth, a slight change in the forces can change which that is. A negative frequency is an imaginary one. A polar distortion is one that allows a polarisation which the ions on their ideal sites wouldn't, and may be only a dopant's off-centring. Shifts are from the nearest ideal sites, less the anions' mean shift. Their polarisation has no part from the electrons, and includes that of the atoms that move around a dopant or vacancy, which isn't ferroelectricity. Space groups hold within 0.012 Å, and coordinations are Hoppe's effective ones. A cell's framework is the bonds of the cations on Hf's sites, up to 1.3 times each one's mean length. The cell counts as its phase while it keeps most of the ideal framework's bonds, gains few others, and keeps roughly its shape, so it may be tilted, distorted, or rebuilt around a dopant.", "known_errors": ["Against measurements, where the first method is judged by marks that were set beforehand. In these checks alone, a cell with any polar distortion counts as having a 1/ε of 0, since none of the measured crystals is ferroelectric.", "1/ε of zirconates, hafnates, scandates and like perovskites at room temperature, in r²SCAN+rVV10, PBEsol and the LDA: 22 values are off by a mean 10%, 13% and 11%, or with signs −2.5%, −8% and −2.3% (mark 20%). That passes.", "1/ε between undoped oxides or their axes, in r²SCAN+rVV10, PBEsol and the LDA: 20 changes are off by 23%, 24% and 26% of their mean size (mark 50%); the sign is right in 20, 20 and 20 of 20 (mark 80%). That passes. Scored again afterwards, with each polar cell's own permittivity: 20 changes are off by 24%, 26% and 26% of their mean size; the sign is right in 20, 19 and 20 of 20.", "1/ε with doping or alloying, in rutile, perovskites and MgO, where Al in rutile has only a sign, in r²SCAN+rVV10, PBEsol and the LDA: 7 changes are off by 132%, 122% and 136% of their mean size (mark 50%); the sign is right in 8, 5 and 7 of 10 (mark 80%). That misses. Scored again afterwards, with each polar cell's own permittivity: 7 changes are off by 62%, 72% and 63% of their mean size; the sign is right in 8, 6 and 7 of 10.", "The permittivity in a field has no check against measurements for such oxides.", "Undoped oxides' soft modes at room temperature, in r²SCAN+rVV10, PBEsol and the LDA: 11 values are off by a mean 17%, 27% and 15%, or with signs −14%, −27% and −9% (mark 15%). That misses.", "Undoped oxides' lattice constants at room temperature, in r²SCAN+rVV10, PBEsol and the LDA: 12 values are off by a mean 0.2%, 0.3% and 1.2%, or with signs −0.2%, −0.3% and −1.2% (mark 0.5%). That passes.", "Undoped oxides' optical permittivity, which for the first method is PBEsol's on its structure, in r²SCAN+rVV10, PBEsol and the LDA: 7 values are off by a mean 15%, 16% and 15%, or with signs 15%, 16% and 15% (mark 10%). That misses.", "Undoped oxides' gaps, mostly optical ones, in HSE06, the dielectric-dependent hybrid, r²SCAN+rVV10, PBEsol and the LDA: 18 values are off by a mean 8%, 6%, 29%, 42% and 40%, or with signs −2.6%, 3.0%, −29%, −42% and −40% (mark 10%); 11 changes are off by 38%, 20%, 38%, 48% and 43% of their mean size (mark 50%); the sign is right in 10, 11, 10, 9 and 10 of 11 (mark 80%). That passes.", "A ferroelectric cell's permittivity is that of one frozen domain. So a dopant or strain that makes it more polar can lower it here, and yet raise it at room temperature, by bringing the Curie point nearer. No such permittivity has a check against measurements.", "A finer k-mesh moved a soft mode's force constant by up to 0.1 eV/Å² in rutile, anatase and SrTiO₃, which is about 3% of a permittivity of 100, and 30% of one of 1,000. Equivalent axes can differ by as much. Four cases were repeated whole on finer meshes, which moved their gaps by under 1%.", "In the first 63 repeats in Quantum ESPRESSO, with other potentials, PBEsol's 1/ε differed by a median 3%. Soft crystals differed more: KTaO₃'s permittivity was about 330 here and 2,500 there, and BaO's 109 and 75.", "A doped cell is one arrangement, and not an average over them. So the arrangement, and the cell's shape, can decide the sign of a change, and of a trend with the share.", "The learned potential slightly favours polar forms. Of the first 135 cells that were searched again from another seed, two ended lower, by 1 and 4 meV per formula unit. "], "doubts": ["Some of these results are doubtful; see the notes after them."], "static_permittivity_along_a_b_c": {"r²SCAN+rVV10": [31.3, 29.2, 32.3], "PBEsol": [34.0, 31.3, 36.3], "LDA": [31.0, 29.5, 33.4]}, "mean_static_permittivity": {"r²SCAN+rVV10": 30.9, "PBEsol": 33.9, "LDA": 31.3}, "principal_static_permittivities": {"r²SCAN+rVV10": [27.1, 31.7, 34.0], "PBEsol": [29.5, 34.8, 37.4], "LDA": [27.9, 31.8, 34.2]}, "optical_permittivity_along_a_b_c": {"PBEsol on the r²SCAN+rVV10 structure": [4.63, 4.77, 4.6], "PBEsol": [4.63, 4.78, 4.61], "LDA": [4.66, 4.82, 4.63]}, "along c (the most polarisable axis in PBEsol)": {"static_permittivity's_numerical_range": {"r²SCAN+rVV10": [31.5, 33.2], "PBEsol": [35.2, 37.5], "LDA": [32.5, 34.4]}, "permittivity_between_fields_of_±1_MV_per_cm": {"r²SCAN+rVV10": 32.1, "PBEsol": 36.2, "LDA": 33.3}, "polarisation_gained_in_each_field_uC_per_cm2": {"r²SCAN+rVV10": [2.75, 2.75], "PBEsol": [3.11, 3.12], "LDA": [2.86, 2.86]}, "energy_stored_in_each_field_J_per_cm3": {"r²SCAN+rVV10": [1.37, 1.37], "PBEsol": [1.55, 1.56], "LDA": [1.43, 1.43]}}, "soft_mode_along_a_b_c_per_cm": {"r²SCAN+rVV10": [202, 209, 191], "PBEsol": [187, 237, 126], "LDA": [192, 194, 186]}, "its_share_of_the_ions'_permittivity": {"r²SCAN+rVV10": [0.11, 0.15, 0.11], "PBEsol": [0.12, 0.08, 0.14], "LDA": [0.13, 0.08, 0.28]}, "the_cell's_lowest_and_highest_optical_vibration_per_cm": {"PBEsol": [67, 891]}, "gap_eV": {"r²SCAN+rVV10": 3.27, "PBEsol": 2.78, "LDA": 2.71, "HSE06": 4.36, "dielectric-dependent hybrid": 4.78}, "dielectric-dependent_hybrid's_share_of_exact_exchange": 0.214, "space_group": {"r²SCAN+rVV10": "P1, with a polar distortion", "PBEsol": "P1, with a polar distortion", "LDA": "P1, with a polar distortion"}, "a_b_c_A": {"r²SCAN+rVV10": [4.063, 4.093, 4.058], "PBEsol": [4.059, 4.088, 4.052], "LDA": [4.026, 4.053, 4.017]}, "angles_deg": {"r²SCAN+rVV10": [90.0, 90.0, 90.1], "PBEsol": [90.0, 90.0, 90.3], "LDA": [90.0, 90.0, 90.3]}, "volume_per_formula_unit_A3": {"r²SCAN+rVV10": 67.48, "PBEsol": 67.23, "LDA": 65.53}, "mean_polar_shift_of_Hf_along_a_b_c_A": {"r²SCAN+rVV10": [0.001, 0.015, 0.003], "PBEsol": [0.002, 0.014, 0.003], "LDA": [0.002, 0.012, 0.003]}, "polarisation_of_the_ions'_shifts_by_formal_charges_uC_per_cm2": {"r²SCAN+rVV10": 4.6, "PBEsol": 4.4, "LDA": 4.0}, "mean_angle_at_the_anions_that_join_octahedra_deg": {"r²SCAN+rVV10": 158.2, "PBEsol": 157.2, "LDA": 156.3}, "what_explains_them_in_r²SCAN+rVV10": {"by_element": {"Sr": {"mean_bond_A": 2.698, "shortest_bond_A": 2.491, "coordination": 8.4, "largest_shift_A": 0.18, "mean_PBEsol_born_charge_along_a_b_c_e": [2.53, 2.52, 2.48]}, "Hf": {"mean_bond_A": 2.077, "shortest_bond_A": 2.047, "coordination": 6.0, "largest_shift_A": 0.05, "mean_PBEsol_born_charge_along_a_b_c_e": [5.81, 5.87, 5.83]}, "Nb": {"mean_bond_A": 2.004, "shortest_bond_A": 1.849, "coordination": 5.5, "largest_shift_A": 0.15, "mean_PBEsol_born_charge_along_a_b_c_e": [6.32, 6.52, 6.3]}, "O": {"largest_shift_A": 0.45, "mean_PBEsol_born_charge_along_a_b_c_e": [-2.84, -2.71, -2.83]}, "N": {"largest_shift_A": 0.31, "mean_PBEsol_born_charge_along_a_b_c_e": [-1.91, -5.44, -1.91]}}, "framework's_bonds": {"ideal": 48, "lost": 0, "new": 0}, "valence_edge": {"over_the_mean_potential_at_the_oxygen_cores_eV": 122.2, "elements'_shares": {"O": 0.47, "N": 0.37, "Nb": 0.1, "Hf": 0.05}}, "conduction_edge": {"over_the_mean_potential_at_the_oxygen_cores_eV": 125.47, "elements'_shares": {"Nb": 0.58, "Hf": 0.27, "O": 0.1}}}, "changes": {"from": "perovskite SrHfO₃, stress-free", "1000 over the mean static permittivity": {"r²SCAN+rVV10": -4.1, "PBEsol": -3.8, "LDA": -4.1, "methods_agree_on_the_sign": "yes"}, "the permittivity between fields of ±1 MV/cm along the most polarisable axis": {"r²SCAN+rVV10": 4.0, "PBEsol": 4.8, "LDA": 4.1, "methods_agree_on_the_sign": "yes"}, "the gap, in eV": {"r²SCAN+rVV10": -1.51, "PBEsol": -1.4, "LDA": -1.43, "HSE06": -1.5, "dielectric-dependent hybrid": -1.61, "methods_agree_on_the_sign": "yes"}}, "r²SCAN+rVV10_structure": {"cell_A": [[8.127, -0.011, -0.001], [-0.01, 8.186, 0.0], [-0.001, 0.0, 8.115]], "fractional_positions": {"Sr": "0.0130 0.9923 0.0010; 0.9872 0.0099 0.5032; 0.0113 0.4859 0.9961; 0.9955 0.5157 0.5029; 0.5104 0.9873 0.0018; 0.4883 0.0163 0.5000; 0.5138 0.4909 0.9998; 0.4814 0.5107 0.5042", "Hf": "0.2500 0.2505 0.2495; 0.2494 0.2543 0.7494; 0.2501 0.7496 0.2491; 0.7508 0.2513 0.2510; 0.7497 0.2499 0.7501; 0.7503 0.7498 0.2508; 0.7498 0.7489 0.7499", "Nb": "0.2525 0.7667 0.7521", "O": "0.2830 0.2881 0.0000; 0.0004 0.2184 0.2096; 0.2824 0.9991 0.2172; 0.2177 0.2131 0.4989; 0.9993 0.2217 0.7912; 0.2109 0.7217 0.9958; 0.0009 0.7831 0.2866; 0.2176 0.5004 0.2811; 0.2896 0.7697 0.5032; 0.0029 0.7708 0.7144; 0.2209 0.5005 0.7163; 0.7052 0.2228 0.0004; 0.5003 0.2821 0.2906; 0.7188 0.0002 0.2857; 0.7976 0.2767 0.5005; 0.5003 0.2775 0.7087; 0.7219 0.9984 0.7137; 0.7768 0.7914 0.9994; 0.4996 0.7188 0.2136; 0.7824 0.5006 0.2126; 0.7216 0.7078 0.5005; 0.4956 0.7171 0.7843; 0.7761 0.4995 0.7874", "N": "0.2748 0.9901 0.7777"}}, "notes_on_the_results": {"doubts": ["In r²SCAN+rVV10, PBEsol and the LDA the cell is polar, so its permittivity may be a frozen ferroelectric's, and far from that at room temperature."]}, "run_times": ["a search with the learned potential PET-MAD (40 atoms): 241 s on 16 vCPUs (AMD EPYC).", "PBEsol relaxation in VASP, 4 runs (40 atoms): 291 to 556 s each on 32 vCPUs (AMD EPYC, Intel Xeon).", "PBEsol forces on displaced atoms in VASP, 13 runs (40 atoms): 1,587 to 2,550 s each on 32 vCPUs (AMD EPYC, Intel Xeon).", "r²SCAN+rVV10 relaxation in VASP, 2 runs (40 atoms): 663 to 1,371 s each on 32 vCPUs (AMD EPYC).", "PBEsol permittivity and Born charges by perturbation theory in VASP, 2 runs (40 atoms): 1,066 to 1,690 s each on 32 vCPUs (AMD EPYC, Intel Xeon).", "r²SCAN+rVV10 forces on displaced atoms in VASP, 8 runs (40 atoms): 782 to 1,954 s each on 32 vCPUs (AMD EPYC, Intel Xeon).", "r²SCAN+rVV10 relaxation under constant forces in VASP, 3 runs (40 atoms): 560 to 1,500 s each on 32 vCPUs (AMD EPYC).", "r²SCAN+rVV10 levels on a fine mesh in VASP (40 atoms): 589 s on 32 vCPUs (Intel Xeon).", "PBEsol relaxation under constant forces in VASP, 2 runs (40 atoms): 262 to 285 s each on 32 vCPUs (AMD EPYC, Intel Xeon).", "PBEsol levels on a fine mesh in VASP, 2 runs (40 atoms): 394 to 510 s each on 32 vCPUs (AMD EPYC, Intel Xeon).", "LDA relaxation in VASP (40 atoms): 637 s on 32 vCPUs (AMD EPYC).", "LDA forces on displaced atoms in VASP, 6 runs (40 atoms): 189 to 1,301 s each on 32 vCPUs (AMD EPYC, Intel Xeon).", "LDA permittivity and Born charges by perturbation theory in VASP (40 atoms): 1,433 s on 32 vCPUs (Intel Xeon).", "LDA relaxation under constant forces in VASP, 2 runs (40 atoms): 214 to 332 s each on 32 vCPUs (AMD EPYC, Intel Xeon).", "LDA levels on a fine mesh in VASP (40 atoms): 804 s on 32 vCPUs (AMD EPYC).", "HSE06 single point in VASP (40 atoms): 1,710 s on 32 vCPUs (AMD EPYC).", "dielectric-dependent hybrid single point in VASP (40 atoms): 1,128 s on 32 vCPUs (AMD EPYC)."]}